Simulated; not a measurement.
{"formula": "Pt2Si", "space_group": "I4/mmm", "property": "vacancy", "of": {"defect": "Si vacancy", "charge": 0}, "method": {"name": "r²SCAN supercell, relaxed in a fixed cell", "program": "dft", "known_error": "In 25 pure metals the vacancy's energy was 0.3 eV from the measured one on average and up to 1.1 eV off; no alloy or metallic compound was checked, and of magnetic compounds only two oxides, whose O vacancies were 0.3 and 0.9 eV too high."}, "notes": ["It is in a supercell of 48 atoms that repeats every 9.9 Å.", "In the compound the chemical potential of Si is at most its element's, and wherever it is lower, the vacancy costs less by as much.", "The values leave out spin–orbit coupling."], "values": {"formation_energy_with_its_atom_put_in_its_element_eV": 2.26, "the_same_with_no_atom_moved_eV": 2.49, "element_as": "Si (space group Fd-3m)", "change_of_net_moment_muB": 0.0}, "structure": {"cell": {"a": 3.945, "c": 5.952}, "sites": [["Pt", "4d", 0, 0.5, 0.25], ["Si", "2a", 0, 0, 0]], "relaxed_in": "r²SCAN", "starting_structure": "a measured one from the Crystallography Open Database"}, "ground_state": {"method": "r²SCAN", "program": "dft", "energy_above_hull_meV_per_atom": 0, "magnetic_order": "none"}, "notes_on_the_results": {"notes": ["Relaxing moves the nearest atoms: 8 Pt by 0.05 Å inwards on average.", "A learned potential (PET-OMat) gave DFT its first guess, and found no other low minimum by pushing the atoms around this vacancy."]}, "run_times": {"this_property": ["The learned potential PET-OMat, relaxations of a supercell with a vacancy (47 atoms, 1 defect position): 23 s on 16 vCPUs (Intel Xeon).", "r²SCAN relaxation in a fixed cell, 2 runs (3×3×3 k-mesh, 4 steps): 60 s (47 atoms) and 84 s (48 atoms) on 16 vCPUs (AMD EPYC).", "r²SCAN single point, 4 runs: from 12 s (3 atoms, 3,072 k-points) to 51 s (47 atoms, 3×3×3 k-mesh, spin-polarised) on 16 vCPUs (AMD EPYC), summing to 2.5 min.", "r²SCAN single point, 2 runs: 2 s (3 atoms, 432 k-points) and 29 s (47 atoms, 3×3×3 k-mesh) on 4 vCPUs.", "Together these used 87 vCPU-minutes.", "Its runs, timed or not, include those on the perfect crystal, but not any shared ones behind its element's energy."]}}